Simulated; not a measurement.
{"material": "amorphous B₅₈H₃₃Si₉ at 1.526 g/cm³", "family": "covalent amorphous films", "design": {"base": "B", "second": "Si", "second_percent": 9, "third": "H", "third_percent": 33, "fourth": null, "fourth_percent": 0, "packing": 74}, "nominal_atomic_percent": {"B": 58.0, "H": 33.0, "Si": 9.0}, "method": "One cell of this glass, which learned potentials quenched from the melt and DFT then relaxed. One cell's values scatter about the glass's. Springs hindered gas molecules from forming while it was hot, and where there is Si they also hinder any O from bonding to C or H. The density is an input. So fast a quench leaves far more dangling bonds than a real film has, and the composition may really crystallise or unmix. VASP then calculated the cells in r²SCAN+rVV10 at one k-point, without spin. A cell counts as relaxed if no force is over 0.15 eV/Å. A learned potential proposes how the ions follow a strain or a field, and directions in which it slides are pinned. That can leave one cell's modulus a fifth too high. The moduli are Voigt's averages, an upper bound. Neighbours are counted within 0.4 Å of the sum of their covalent radii but not across four-membered rings, and their means are over the atoms other than hydrogen. The mean bond length averages each kind of bond's median, and leaves out bonds to hydrogen. The formation energy is from the elements' crystals and molecules, whose runs had their own cutoff and k-meshes, with no correction. The electrons' responses are plain r²SCAN's. The spectrum is of independent electrons on a finer mesh, with the empty bands raised by HSE06's shift. The index is at 633 nm, from ε∞ in a finite field, with that spectrum's dispersion. A defect's absorption can pull a cell's index below √ε∞.", "check_against_measurements": {"summary": "Against measurements on deposited films, at their measured densities, this method's mean error, and its root-mean-square error in a change, were: Young's modulus 15% high and 31% (9 cases, and 4 with no value); index 31% high and 76% (10 cases, and 7 with no value); dielectric constant κ 4% low and 23% (13 cases, and 1 with no value). Over amorphous materials of all sorts, they were 1% high and 2% for 50 bond lengths, and 1% high and 13% for 53 coordination numbers. The index did no better than predicting no change. No formation energy or thermal conductivity was compared.", "properties": {"Young's modulus": {"bar": "missed, with an error in a change of 31%, against a bar of 22% and 143% for predicting no change", "least_change_taken_as_resolved": "37%"}, "dielectric constant κ": {"bar": "missed, with an error in a change of 23%, against a bar of 15% and 40% for predicting no change", "least_change_taken_as_resolved": "27%"}, "mean bond length": {"bar": "missed, with an error in a change of 2.7% among films, against a bar of 2% and 22% for predicting no change", "least_change_taken_as_resolved": "4%"}, "mean coordination number": {"bar": "missed, with an error in a change of 13% (15% among films), against a bar of 10% and 69% for predicting no change", "least_change_taken_as_resolved": "17%"}}, "failed": {"refractive index": "an error in a change of 76%, against a bar of 3.5% and 18% for predicting no change"}}, "atoms_in_the_cell": {"B": 75, "H": 43, "Si": 12}, "density_g_per_cm3": 1.526, "youngs_modulus_gpa": 65.632, "mean_coordination": 5.747, "mean_bond_length_angstrom": 1.847, "formation_energy_ev_per_atom": 0.091, "pressure_gpa": -1.543, "bulk_modulus_gpa": 36.634, "shear_modulus_gpa": 27.315, "failures": [], "structure_from_the_learned_potential": {"cubic_cell_side_angstrom": 10.903, "positions_angstrom": {"B": [[6.463, 6.862, 10.578], [0.461, 8.666, 1.217], [7.918, 7.033, 0.744], [2.173, 2.711, 9.983], [8.165, 10.315, 4.663], [7.037, 10.843, 7.482], [3.221, 7.433, 7.474], [5.572, 5.19, 0.341], [5.87, 5.565, 9.491], [2.092, 9.356, 0.953], [6.225, 1.02, 6.207], [4.147, 6.548, 6.298], [8.757, 2.241, 6.993], [10.444, 1.468, 10.308], [7.081, 1.77, 7.524], [1.874, 1.557, 8.59], [1.981, 0.058, 0.159], [2.469, 1.723, 0.506], [9.164, 6.008, 10.859], [0.515, 6.709, 5.257], [2.614, 5.942, 7.181], [3.519, 4.986, 5.917], [2.466, 9.405, 10.099], [8.709, 10.162, 7.929], [9.709, 9.771, 5.12], [10.059, 0.465, 7.561], [0.329, 10.843, 10.318], [8.802, 2.12, 5.185], [0.84, 2.408, 0.264], [8.695, 5.884, 9.15], [10.589, 9.283, 10.703], [0.746, 4.987, 5.231], [7.347, 1.028, 4.756], [7.215, 3.17, 1.757], [6.451, 3.932, 9.92], [4.745, 0.94, 9.781], [3.321, 6.344, 4.614], [1.619, 7.473, 6.505], [8.377, 0.926, 8.2], [8.748, 4.0, 1.147], [8.241, 9.387, 6.238], [5.743, 0.217, 0.112], [5.459, 0.365, 1.924], [1.928, 4.497, 6.459], [0.862, 9.302, 9.364], [8.503, 4.331, 10.018], [7.64, 3.065, 0.066], [0.803, 5.814, 6.781], [3.039, 1.121, 9.891], [8.155, 7.314, 10.031], [6.01, 4.507, 1.958], [7.314, 10.49, 10.656], [0.242, 0.896, 8.799], [1.909, 7.59, 4.702], [7.657, 4.675, 2.494], [10.177, 1.578, 6.071], [5.928, 3.406, 0.607], [10.224, 6.003, 7.904], [7.292, 4.928, 8.695], [0.516, 10.328, 1.057], [7.309, 7.872, 2.098], [0.534, 2.552, 9.396], [2.381, 4.626, 4.705], [10.766, 10.873, 5.946], [9.597, 0.584, 4.673], [9.9, 9.648, 6.837], [6.806, 10.406, 5.672], [1.27, 8.227, 10.681], [3.246, 7.923, 5.759], [7.256, 2.406, 5.905], [6.801, 6.078, 1.642], [7.082, 6.644, 8.87], [1.719, 10.856, 9.331], [8.675, 5.76, 1.649], [1.565, 6.021, 4.04]], "H": [[7.867, 7.884, 3.144], [10.346, 6.135, 0.032], [4.572, 0.043, 2.658], [2.803, 3.714, 9.825], [5.132, 4.474, 2.76], [0.085, 8.004, 2.117], [0.172, 2.346, 5.984], [2.665, 3.716, 3.988], [4.575, 3.109, 7.837], [6.749, 3.431, 5.585], [3.705, 8.993, 5.51], [1.046, 10.811, 5.818], [7.933, 9.766, 3.635], [1.453, 7.073, 10.427], [4.449, 4.27, 6.069], [9.486, 6.182, 2.405], [9.047, 3.058, 4.48], [10.567, 7.056, 8.576], [10.725, 4.297, 4.956], [4.124, 6.427, 3.731], [5.312, 6.484, 6.502], [9.236, 3.355, 7.473], [1.776, 8.543, 4.004], [9.433, 6.267, 7.035], [4.812, 5.617, 8.963], [1.337, 6.003, 2.874], [10.177, 9.001, 4.359], [7.932, 4.709, 3.65], [5.041, 1.147, 6.165], [6.791, 7.306, 7.931], [7.281, 4.478, 7.603], [3.642, 10.082, 7.659], [0.301, 3.955, 2.742], [4.409, 5.44, 0.423], [10.326, 7.137, 5.088], [2.305, 1.71, 7.501], [10.899, 0.123, 1.973], [5.68, 7.75, 10.755], [2.937, 9.156, 1.769], [5.905, 9.728, 5.293], [6.26, 7.015, 2.429], [1.836, 3.457, 7.009], [7.865, 8.262, 6.3]], "Si": [[8.418, 1.324, 10.235], [7.109, 1.355, 2.75], [0.3, 8.425, 7.67], [8.708, 9.246, 9.822], [5.602, 2.475, 8.704], [3.805, 8.969, 8.659], [5.823, 10.236, 9.047], [9.626, 1.249, 2.768], [4.529, 1.892, 0.764], [10.536, 3.162, 1.688], [6.717, 9.795, 1.477], [10.126, 4.023, 8.801]]}}, "structure_relaxed_by_dft": {"cubic_cell_side_angstrom": 10.903, "positions_angstrom": {"B": [[6.477, 6.844, 10.617], [0.42, 8.666, 1.197], [7.974, 7.065, 0.754], [2.181, 2.699, 9.921], [8.154, 10.37, 4.686], [7.05, 10.827, 7.494], [3.207, 7.432, 7.471], [5.566, 5.252, 0.353], [5.864, 5.581, 9.507], [2.025, 9.429, 0.996], [6.208, 1.01, 6.301], [4.172, 6.481, 6.364], [8.776, 2.233, 6.981], [10.301, 1.435, 10.13], [7.158, 1.755, 7.611], [1.876, 1.519, 8.548], [1.886, 0.153, 0.211], [2.519, 1.771, 0.485], [9.187, 6.006, 10.872], [0.544, 6.707, 5.324], [2.675, 5.884, 7.153], [3.573, 4.982, 5.836], [2.47, 9.44, 10.131], [8.721, 10.143, 7.914], [9.697, 9.783, 5.089], [10.072, 0.439, 7.505], [0.235, 10.849, 10.276], [8.791, 2.11, 5.2], [0.87, 2.422, 0.201], [8.704, 5.841, 9.169], [10.542, 9.271, 10.684], [0.763, 4.965, 5.229], [7.274, 1.066, 4.797], [7.176, 3.196, 1.781], [6.388, 3.946, 9.918], [4.737, 0.943, 9.77], [3.301, 6.329, 4.576], [1.644, 7.498, 6.511], [8.459, 0.892, 8.142], [8.754, 4.017, 1.083], [8.251, 9.398, 6.223], [5.717, 0.215, 0.105], [5.425, 0.325, 1.916], [1.956, 4.46, 6.416], [0.87, 9.314, 9.354], [8.519, 4.324, 10.06], [7.615, 3.083, 0.072], [0.872, 5.772, 6.818], [3.036, 1.114, 9.799], [8.153, 7.334, 10.027], [6.005, 4.556, 1.957], [7.299, 10.481, 10.616], [0.281, 0.864, 8.726], [1.951, 7.579, 4.712], [7.704, 4.673, 2.483], [10.2, 1.58, 6.044], [5.92, 3.428, 0.61], [10.262, 5.97, 7.921], [7.265, 4.924, 8.714], [0.428, 10.34, 1.03], [7.385, 7.933, 2.099], [0.513, 2.528, 9.353], [2.394, 4.624, 4.673], [10.785, 10.871, 5.925], [9.641, 0.584, 4.648], [9.903, 9.625, 6.817], [6.802, 10.411, 5.706], [1.28, 8.265, 10.689], [3.266, 7.914, 5.811], [7.257, 2.418, 5.953], [6.834, 6.099, 1.609], [7.101, 6.636, 8.873], [1.696, 10.858, 9.364], [8.709, 5.761, 1.65], [1.557, 6.04, 4.037]], "H": [[7.958, 7.916, 3.146], [10.371, 6.141, 0.021], [4.583, 0.013, 2.711], [2.748, 3.736, 9.738], [5.154, 4.52, 2.786], [0.045, 8.014, 2.108], [0.187, 2.364, 5.988], [2.607, 3.692, 3.956], [4.595, 3.08, 7.761], [6.749, 3.45, 5.661], [3.733, 8.99, 5.605], [1.069, 10.777, 5.833], [7.861, 9.861, 3.641], [1.489, 7.106, 10.486], [4.479, 4.217, 5.915], [9.48, 6.197, 2.443], [9.025, 3.049, 4.49], [10.6, 7.003, 8.591], [10.727, 4.3, 4.938], [4.116, 6.459, 3.714], [5.341, 6.423, 6.558], [9.248, 3.344, 7.488], [1.81, 8.526, 4.005], [9.476, 6.226, 7.048], [4.817, 5.655, 8.953], [1.211, 6.023, 2.897], [10.153, 9.019, 4.308], [7.965, 4.69, 3.642], [5.025, 1.132, 6.317], [6.825, 7.298, 7.93], [7.242, 4.463, 7.623], [3.584, 10.122, 7.72], [0.365, 3.828, 2.681], [4.403, 5.504, 0.461], [10.358, 7.158, 5.199], [2.286, 1.651, 7.446], [10.756, 0.051, 1.965], [5.711, 7.745, 10.816], [2.812, 9.243, 1.865], [5.897, 9.742, 5.31], [6.331, 7.046, 2.421], [1.951, 3.425, 6.978], [7.868, 8.273, 6.265]], "Si": [[8.279, 1.32, 10.285], [7.081, 1.397, 2.767], [0.359, 8.478, 7.632], [8.711, 9.236, 9.786], [5.556, 2.487, 8.721], [3.818, 8.975, 8.675], [5.817, 10.193, 9.049], [9.582, 1.191, 2.738], [4.554, 1.88, 0.778], [10.504, 3.081, 1.652], [6.783, 9.824, 1.519], [10.105, 4.044, 8.834]]}}, "run_times": ["melt and quenches on learned NEPs in LAMMPS, and an anneal on PET-MAD-S 1.6, 6 runs (127 to 132 atoms): 6,741 to 9,140 s each on 4 vCPUs (AMD EPYC).", "r²SCAN+rVV10 relaxation in VASP, 5 runs (127 to 132 atoms): 576 to 1,699 s each on 16 vCPUs (AMD EPYC, Intel Xeon).", "r²SCAN response to a field in VASP, 2 runs (127 to 130 atoms): 792 to 931 s each on 16 vCPUs (AMD EPYC).", "r²SCAN+rVV10 force constants in VASP, with no result: 570 s on 16 vCPUs (AMD EPYC).", "r²SCAN+rVV10 elastic constants in VASP, 5 runs (127 to 132 atoms): 668 to 1,396 s each on 16 vCPUs (AMD EPYC, Intel Xeon).", "HSE06 levels in VASP, 3 runs (127 to 132 atoms): 59 to 90 s each on 16 vCPUs (AMD EPYC).", "r²SCAN optical spectrum in VASP, 3 runs (127 to 132 atoms): 231 to 292 s each on 16 vCPUs (AMD EPYC).", "r²SCAN response to a field in VASP (again, by damped steps, as the Born charges had missed their sum rule) (130 atoms): 2,049 s on 16 vCPUs (AMD EPYC).", "r²SCAN+rVV10 force constants in VASP (130 atoms): 1,176 s on 16 vCPUs (Intel Xeon).", "r²SCAN response to a field in VASP, with no result: 66 s on 16 vCPUs (AMD EPYC)."]}